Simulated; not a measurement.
{"formula": "CuMgAuO4", "space_group": "Imma", "property": "electric field gradients and quadrupole couplings", "method": {"name": "r²SCAN+U (U = 3 eV on Cu)", "program": "dft", "known_error": "These runs use the DFT code's usual PAW data, as the ground state did."}, "notes": ["The gradients are for atoms at rest. Vzz is the tensor's principal value of largest size. A coupling is the size of eQVzz/h, for the isotope's tabulated quadrupole moment Q (Stone, IAEA, INDC(NDS)-0833, 2021). A site's number counts its element's sites in the structure's order.", "Spin–orbit coupling is left out, which can move the gradients at and beside Au. In our tests it moved some heavy elements' by next to nothing, and Bi's in Bi₂Se₃ by over half.", "The remaining notes are on the crystal's structure and ground state.", "r²SCAN+U puts Cu's and Ag's filled d levels too high, so such a compound's gap is typically 0.8 to 1.5 eV too narrow, and can close."], "values": {"sites": {"Cu": {"Vzz_1e21_V_per_m2": -15.2, "asymmetry": 0.19, "isotope": "63Cu", "quadrupole_coupling_size_MHz": 81.0, "highest_NQR_line_MHz": 40.7}, "Mg": {"Vzz_1e21_V_per_m2": -0.36, "asymmetry": 0.68, "isotope": "25Mg", "quadrupole_coupling_size_MHz": 1.75, "highest_NQR_line_MHz": 0.488}, "Au": {"Vzz_1e21_V_per_m2": -12.0, "asymmetry": 0.14, "Vzz_axis": "at 45° to its shortest bond (to O)", "isotope": "197Au", "quadrupole_coupling_size_MHz": 158, "highest_NQR_line_MHz": 79.3}, "O1": {"Vzz_1e21_V_per_m2": -12.7, "asymmetry": 0.12, "isotope": "17O", "quadrupole_coupling_size_MHz": 7.88, "highest_NQR_line_MHz": 2.36}, "O2": {"Vzz_1e21_V_per_m2": -14.0, "asymmetry": 0.31, "isotope": "17O", "quadrupole_coupling_size_MHz": 8.67, "highest_NQR_line_MHz": 2.55}}}, "structure": {"cell": {"a": 5.461, "b": 5.792, "c": 11.777}, "sites": [["Cu", "4c", 0.25, 0.25, 0.25], ["Mg", "4e", 0, 0.25, 0.6431], ["Au", "4a", 0, 0, 0], ["O", "8h", 0, 0.0393, 0.2643], ["O", "8i", 0.2376, 0.25, 0.9677]], "relaxed_in": "r²SCAN+U (U = 3 eV on Cu)", "starting_structure": "a calculated one from the Alexandria database"}, "ground_state": {"method": "r²SCAN+U", "program": "dft", "energy_above_hull_meV_per_atom": 122, "magnetic_order": "none"}, "notes_on_the_results": {"notes": ["Among the atoms of Au, Vzz lies along 2 different directions.", "By Löwdin's projections in the DFT code, Au's d orbitals hold 8.96 electrons, and dxy + dx²−y² − (dxz + dyz)/2 − dz² is +0.26, with z along the axis of Vzz. These counts move charge from anions to cations, so they compare only between sites with like neighbours, and to about 0.03 electron. A positive imbalance makes Vzz more positive, but uneven p orbitals, which aren't counted, often outweigh it.", "The gradient at Au is less sure than the known error says. Those of linear gold(I) were 11 to 38% too small, and those of square-planar gold(III) up to 1.9 mm/s off, most of all where the measured one is near zero."]}, "run_times": {"this_property": ["r²SCAN+U single point with electric field gradients (14 atoms, 200 k-points): 18 s on 4 vCPUs (Intel Xeon).", "r²SCAN+U single point (14 atoms, 200 k-points): 26 s on 4 vCPUs (Intel Xeon).", "Together these used 2.9 vCPU-minutes."]}}